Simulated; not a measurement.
{"formula": "MnCl2·2H2O", "space_group": "C2/m", "property": "lattice thermal conductivity", "of": {"temperature_K": 600}, "method": {"name": "the phonons' Boltzmann equation by relaxation times, with three-phonon and isotope scattering but none by spins, and wave-like tunnelling between branches, on forces from r²SCAN+U+rVV10", "program": "The DFT code and phono3py 4.13, with our own scripts for the force constants", "known_error": "In our tests near 300 K, some in PBEsol, crystals that were too anharmonic for this method or had imaginary modes came out at 0.3 to 4 times the measured value."}, "notes": ["The forces are those of the antiferromagnetic state that was calculated, at 0 K. Heat that the spins carry is left out, and so is their scattering of phonons. That scattering would lower the lattice's part, above all where the spins are disordered. In our test at 300 K, MnF₂, MnO and MnTe, and NiO and Fe₂O₃ with a U, came out at 0.7 to 1.4 times their measured conductivities, but Cr₂O₃ at 3.4 times.", "Hydrogen's zero-point motion is large, and its effect on the force constants is left out.", "The remaining notes are on the crystal's structure and ground state.", "In our tests on oxides of divalent Mn or Ni, the gap in r²SCAN with a U was mostly too narrow, by up to 1.8 eV.", "r²SCAN+U+rVV10 can choose the wrong magnetic order, or give one to a crystal that really has none."], "caution": "Some of these results are doubtful; see the notes after them.", "values": {"conductivity_W_per_m_K": null}, "structure": {"cell": {"a": 7.232, "b": 8.659, "c": 3.666, "beta": 97.5}, "sites": [["Mn", "2a", 0, 0, 0], ["O", "4g", 0, 0.2457, 0], ["H", "8j", 0.0825, 0.3126, 0.1608], ["Cl", "4i", 0.2478, 0, 0.5517]], "relaxed_in": "r²SCAN+U+rVV10 (U = 1.7 eV on Mn)", "starting_structure": "a measured one from the Crystallography Open Database"}, "ground_state": {"method": "r²SCAN+U+rVV10", "program": "dft", "energy_above_hull_meV_per_atom": 0, "magnetic_order": "antiferromagnetic"}, "notes_on_the_results": {"notes": ["The conductivity isn't settled, since the fitted force constants give imaginary phonons, among them one of 20i cm⁻¹ at Γ, with 49% of its kinetic energy on O and 49% on Cl, so the crystal may be unstable at 0 K in this method, though the error from the fit or the k-points can be as large in a soft mode.", "With the imaginary modes simply left out, phono3py gives 1.0 W/(m K) at 600 K, as a mean over directions, with principal values from 0.86 to 1.3. That is by relaxation times and tunnelling, and without four-phonon scattering. It may be far off, and counts as no value. In our test in DFT, five real crystals with modes of up to 110i cm⁻¹ came out at 0.3 to 1.9 times their measured conductivities.", "Its harmonic spectrum, by frozen waves, leaves it unsettled whether any mode is imaginary. The lowest came out at 19i cm⁻¹ at Γ."]}, "run_times": {"this_property": ["Drawing of randomly displaced supercells: 2 s on 4 vCPUs (AMD EPYC).", "r²SCAN+U+rVV10 single point, 82 runs (spin-polarised): from 8 s (54 atoms, 6 k-points) to 33 s (90 atoms, 6 k-points) on 16 vCPUs (AMD EPYC), summing to 23 min.", "PBEsol+U single point (18 atoms, 45 k-points, spin-polarised): 9 s on 4 vCPUs (AMD EPYC).", "PBEsol+U relaxation, 3 runs (18 atoms, spin-polarised): from 6 s (45 k-points, 2 steps) to 15 s (45 k-points, 10 steps) on 16 vCPUs (AMD EPYC), summing to 33 s.", "PBEsol+U single point with band energies, 2 runs (18 atoms, 175 k-points, spin-polarised): 15 s (bands at 29 k-points) and 20 s (bands at 106 k-points) on 16 vCPUs (AMD EPYC).", "PBEsol+U DFPT permittivity and Born charges with their ground state (18 atoms, 45 k-points, 96-point k-mesh for the field's response in a reduced basis, 192-point k-mesh for the sum of the electric susceptibility, spin-polarised): 2.0 min on 16 vCPUs (AMD EPYC).", "phono3py, harmonic phonons, after a fit of force constants to given forces (9 atoms, 910 q-points): 33 s on 16 vCPUs (AMD EPYC).", "phono3py, phonon Boltzmann transport by relaxation times with three-phonon scattering, after a fit of force constants to given forces (9 atoms, 910 q-points): 2.1 min on 16 vCPUs (AMD EPYC).", "Together these used 7.7 vCPU-hours."]}}